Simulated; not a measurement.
{"formula": "CaLaZnSi3", "space_group": "Fmmm", "property": "relaxed structure and formation energy", "method": {"name": "r²SCAN", "program": "dft", "known_error": "On alloys and other crystals with few anions or none in our tests, it missed measured formation enthalpies by 0.05 eV per atom and volumes by 1.5% on average. Its competing phases and elements may have used one too. Put on one zero, their energies agreed within 0.13 meV per atom in nine of ten, but about one magnetic run in fifty ended in another state."}, "notes": ["A learned potential took the relaxation's first steps, and DFT finished it. No distortion of lower symmetry was looked for, except any that an order of spins or orbitals brings, so the crystal may be unstable against one.", "The hull is built from a list of measured and predicted phases of these elements, in the same method. Most of those were relaxed by a learned potential and then loosely by DFT, which in a few left the potential's cell as it was.", "The states at the Fermi level are averaged over about 0.1 eV.", "A label such as Si1 counts that element's sites, in the structure's order.", "Our list of phases has no other structure of this formula, so none was compared."], "values": {"formation_energy_eV_per_atom": -0.627, "energy_above_hull_meV_per_atom": 4, "cohesive_energy_eV_per_atom": 4.21, "band_gap_eV": 0.0, "states_at_fermi_level_per_eV_per_atom": 0.32, "unenhanced_sommerfeld_coefficient_mJ_per_K2_per_mol_of_atoms": 0.76, "density_g_per_cm3": 4.27, "volume_Å3_per_atom": 21.31, "magnetic_order": "none", "dimensions_of_bonding": 3, "is_polar": false, "nearest_neighbours_Å": {"Zn–Si": 2.35, "La–Si": 3.2, "Ca–Zn": 3.22}, "neighbours": {"Ca": "4 Zn at 3.22 Å and 8 Si (4 at 3.23 and 4 at 3.24 Å)", "La": "10 Si (6 at 3.20 and 4 at 3.25 Å) and 2 Zn at 3.30 Å", "Zn": "3 Si (1 at 2.35 and 2 at 2.36 Å), 4 Ca at 3.22 Å and 2 La at 3.30 Å", "Si1": "1 Zn at 2.35 Å, 2 Si at 2.36 Å, 2 La at 3.20 Å and 4 Ca at 3.23 Å", "Si2": "1 Zn at 2.36 Å, 2 Si at 2.36 Å, 4 La (2 at 3.20 and 2 at 3.25 Å) and 2 Ca at 3.24 Å"}, "lowest_mixture_of_other_formulas": [{"formula": "Ca3Zn2Si4", "space_group": "P-62m", "share_of_atoms": 0.5, "formation_energy_eV_per_atom": -0.519, "structure_is_from": "our own calculations"}, {"formula": "La2ZnSi3", "space_group": "Fmmm", "share_of_atoms": 0.333, "formation_energy_eV_per_atom": -0.763, "structure_is_from": "Alexandria"}, {"formula": "LaSi2", "space_group": "I4_1/amd", "share_of_atoms": 0.167, "formation_energy_eV_per_atom": -0.705, "structure_is_from": "the Materials Project"}], "energy_above_that_mixture_meV_per_atom": 4}, "structure": {"cell": {"a": 8.133, "b": 8.844, "c": 14.219}, "sites": [["Ca", "8f", 0.25, 0.25, 0.25], ["La", "8h", 0, 0.2439, 0], ["Zn", "8i", 0, 0, 0.3311], ["Si", "8i", 0, 0, 0.1658], ["Si", "16n", 0.2478, 0, 0.4169]], "relaxed_in": "r²SCAN", "before_relaxation": {"source": "a guess, made by putting other elements into another crystal's structure, and relaxing or resizing it with learned potentials", "space_group": "Fmmm", "cell": {"a": 8.137, "b": 8.921, "c": 14.09}, "sites": [["Ca", "8f", 0.25, 0.25, 0.25], ["La", "8h", 0, 0.2455, 0], ["Zn", "8i", 0, 0, 0.3313], ["Si", "8i", 0, 0, 0.1664], ["Si", "16n", 0.2478, 0, 0.4162]]}}, "notes_on_the_results": {"notes": ["The formation energy is relative to fcc Ca, double hcp La, hcp Zn and diamond Si.", "The relaxed crystal is itself among the listed phases, one built by analogy with a form of CaLaCuSi₃.", "No lower state came from starting with parallel or opposed spins."]}, "run_times": {"relaxation_and_ground_state": ["The learned potential PET-MAD, first guess at the structure, which DFT may not use (12 atoms): 13 s on 4 vCPUs (AMD EPYC).", "r²SCAN single point, 7 runs (12 atoms): from 11 s (144 k-points, light settings) to 33 s (147 k-points, spin-polarised, light settings) on 4 vCPUs (AMD EPYC), summing to 2.4 min.", "r²SCAN single point, 5 runs: from 8 s (12 atoms, 360 k-points) to 12 s (24 atoms, 72 k-points, spin-polarised, light settings) on 16 vCPUs (AMD EPYC), summing to 52 s.", "r²SCAN relaxation (12 atoms, 144 k-points, 6 steps): 13 s on 16 vCPUs (AMD EPYC).", "r²SCAN single point with band energies (12 atoms, 192 k-points, bands at 160 k-points): 16 s on 16 vCPUs (AMD EPYC).", "Together these used 32 vCPU-minutes."]}}